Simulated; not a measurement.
{"formula": "SrAgAu2In", "space_group": "I-4m2", "property": "electric field gradients and quadrupole couplings", "method": {"name": "r²SCAN", "program": "dft", "known_error": "These runs use's own PAW data, which differ from the ground state's."}, "notes": ["The gradients are for atoms at rest. Vzz is the tensor's principal value of largest size. A coupling is the size of eQVzz/h, for the isotope's tabulated quadrupole moment Q (Stone, IAEA, INDC(NDS)-0833, 2021).", "Spin–orbit coupling is left out, which can move the gradients at and beside Au and In. In our tests it moved some heavy elements' by next to nothing, and Bi's in Bi₂Se₃ by over half."], "caution": "Some of these results are doubtful; see the notes after them.", "values": {"sites": {"Sr": {"Vzz_1e21_V_per_m2": 4.33, "asymmetry": 0.0, "isotope": "87Sr", "quadrupole_coupling_size_MHz": 31.9, "highest_NQR_line_MHz": 5.32}, "Ag": {"Vzz_1e21_V_per_m2": 0.68, "asymmetry": 0.0}, "Au": {"Vzz_1e21_V_per_m2": -22.1, "asymmetry": 0.43, "Vzz_axis": "along c (towards a neighbouring Au)", "isotope": "197Au", "quadrupole_coupling_size_MHz": 293, "highest_NQR_line_MHz": 151}, "In": {"Vzz_1e21_V_per_m2": -5.45, "asymmetry": 0.0, "isotope": "115In", "quadrupole_coupling_size_MHz": 102, "highest_NQR_line_MHz": 17.0}}}, "structure": {"cell": {"a": 4.298, "c": 12.831}, "sites": [["Sr", "2a", 0, 0, 0], ["Ag", "2c", 0, 0.5, 0.25], ["Au", "4e", 0, 0, 0.3937], ["In", "2d", 0, 0.5, 0.75]], "relaxed_in": "r²SCAN", "starting_structure": "a calculated one from the Alexandria database"}, "ground_state": {"method": "r²SCAN", "program": "dft", "energy_above_hull_meV_per_atom": 17, "magnetic_order": "none"}, "notes_on_the_results": {"notes": ["By Löwdin's projections in the DFT code, Au's d orbitals hold 9.70 electrons, and dxy + dx²−y² − (dxz + dyz)/2 − dz² is +0.02, with z along the axis of Vzz. These counts move charge from anions to cations, so they compare only between sites with like neighbours, and to about 0.03 electron. A positive imbalance makes Vzz more positive, but uneven p orbitals, which aren't counted, often outweigh it.", "The gradient at Au is less sure than the known error says. Those of linear gold(I) were 11 to 38% too small, and those of square-planar gold(III) up to 1.9 mm/s off, most of all where the measured one is near zero.", "At Sr, Ag and In, a coarser mesh of k-points may change the gradient by up to a quarter, or by 0.04 × 10²¹ V/m² where it is small."]}, "run_times": {"this_property": ["r²SCAN single point with electric field gradients (5 atoms, 4,000 k-points): 2.4 min on 4 vCPUs (Intel Xeon).", "r²SCAN single point with electric field gradients on a coarser k-mesh as a check (5 atoms, 1,728 k-points): 62 s on 4 vCPUs (Intel Xeon).", "r²SCAN single point (5 atoms, 800 k-points): 25 s on 4 vCPUs (AMD EPYC).", "Together these used 15 vCPU-minutes."]}}